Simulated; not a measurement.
{"formula": "Sn2OClF", "space_group": "Cmme", "property": "electric field gradients and quadrupole couplings", "method": {"name": "r²SCAN", "program": "dft", "known_error": "In our tests on 74 crystals, 83 quadrupole couplings of various elements lay typically 10% from the measured ones, and within 25% four times in five, though small ones can be far off."}, "notes": ["The gradients are for atoms at rest. Vzz is the tensor's principal value of largest size. A coupling is the size of eQVzz/h, for the isotope's tabulated quadrupole moment Q (Stone, IAEA, INDC(NDS)-0833, 2021).", "Spin–orbit coupling is left out, which can move the gradients at and beside Sn. In our tests it moved some heavy elements' by next to nothing, and Bi's in Bi₂Se₃ by over half.", "The remaining notes are on the crystal's structure and ground state.", "The gap in r²SCAN is typically 20 to 30% too narrow, by our tests."], "caution": "Some of these results are doubtful; see the notes after them.", "structure": {"cell": {"a": 5.621, "b": 12.229, "c": 5.664}, "sites": [["Sn", "8m", 0, 0.1023, 0.217], ["O", "4a", 0.25, 0, 0], ["Cl", "4g", 0, 0.25, 0.7882], ["F", "4b", 0.25, 0, 0.5]], "relaxed_in": "r²SCAN", "starting_structure": "a calculated one, made by putting other elements into a structure from the Materials Project or the Crystallography Open Database and relaxing it with the learned potential PET-OMat"}, "values": {"sites": {"Sn": {"Vzz_1e21_V_per_m2": -19.8, "asymmetry": 0.56}, "O": {"Vzz_1e21_V_per_m2": -0.77, "asymmetry": 0.3, "isotope": "17O", "quadrupole_coupling_size_MHz": 0.476, "highest_NQR_line_MHz": 0.14}, "Cl": {"Vzz_1e21_V_per_m2": 1.81, "asymmetry": 0.94, "Vzz_axis": "along b", "isotope": "35Cl", "quadrupole_coupling_size_MHz": 3.58, "highest_NQR_line_MHz": 2.03}, "F": {"Vzz_1e21_V_per_m2": -1.81, "asymmetry": 0.77}}}, "ground_state": {"method": "r²SCAN", "program": "dft", "energy_above_hull_meV_per_atom": 39, "magnetic_order": "none"}, "notes_on_the_results": {"notes": ["By Löwdin's projections, Cl's p orbital along the axis of Vzz holds 1.82 electrons, and the two across it 1.84 each on average. These counts move charge from anions to cations, so they compare only between sites with like neighbours, and to about 0.03 electron. In our tests an imbalance of under 0.2 electron followed the gradient poorly.", "Where the asymmetry is near 1, Vzz's sign and axis say little."]}, "run_times": {"this_property": ["r²SCAN single point with electric field gradients (10 atoms, 200 k-points): 12 s on 4 vCPUs (Intel Xeon).", "r²SCAN single point (10 atoms, 200 k-points): 24 s on 4 vCPUs (Intel Xeon).", "Together these used 2.4 vCPU-minutes."]}}